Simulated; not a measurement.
{"formula": "LiHgCl3", "space_group": "Cmc2_1", "property": "band gap", "method": {"name": "HSE06, without phonons or spin–orbit coupling, but for the values that name the coupling", "program": "dft", "known_error": "In our tests on 150 semiconductors to which it gave 1 to 4 eV, HSE06 missed the measured gap by 0.3 eV on average, and was up to about 1 eV too narrow in ionic ones."}, "notes": ["The change that spin–orbit coupling makes to the gap is from HSE06 made self-consistent with it."], "values": {"band_gap_eV": 3.23, "gap_type": "direct", "valence_top_at": "Γ", "conduction_bottom_at": "Γ", "least_direct_gap_eV": 3.23, "band_gap_with_spin_orbit_eV": 3.21, "least_direct_gap_with_spin_orbit_eV": 3.21}, "structure": {"cell": {"a": 4.352, "b": 17.495, "c": 6.192}, "sites": [["Li", "4a", 0, 0.1182, 0], ["Hg", "4a", 0, 0.3496, 0.039], ["Cl", "4a", 0, 0.0857, 0.3653], ["Cl", "4a", 0, 0.2384, 0.7954], ["Cl", "4a", 0, 0.4231, 0.3769]], "relaxed_in": "r²SCAN+rVV10", "starting_structure": "a calculated one from the Alexandria database"}, "ground_state": {"method": "r²SCAN+rVV10", "program": "dft", "energy_above_hull_meV_per_atom": 46, "band_gap_eV": 2.41, "band_gap_with_spin_orbit_eV": 2.38, "magnetic_order": "none"}, "run_times": {"this_property": ["HSE06 single point with band energies (10 atoms, 48 k-points, bands at 2 k-points): 24 s on 16 vCPUs (Intel Xeon).", "HSE06 single point (10 atoms, 36 k-points): 17 s on 16 vCPUs (AMD EPYC).", "HSE06+SOC single point (10 atoms, 36 k-points): 51 s on 16 vCPUs (AMD EPYC).", "Together these used 25 vCPU-minutes."]}}